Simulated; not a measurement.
{"formula": "Mg5PdAu4", "space_group": "P4/mmm", "property": "Mössbauer parameters", "of": {"nucleus": "197Au"}, "method": {"name": "r²SCAN", "program": "dft", "known_error": "Those of linear gold(I) were 11 to 38% too small, and those of square-planar gold(III) up to 1.9 mm/s off, most of all where the measured one is near zero."}, "notes": ["Spin–orbit coupling is left out, which can move the gradients at and beside Au. In our tests it moved some heavy elements' by next to nothing, and Bi's in Bi₂Se₃ by over half.", "The line was fitted to shifts from −1.47 to +2.45 mm/s, so one outside that range may be further off."], "caution": "Some of these results are doubtful; see the notes after them.", "values": {"sites": {"Au1": {"isomer_shift_mm_per_s": null, "quadrupole_splitting_mm_per_s": 0.22, "Vzz_1e21_V_per_m2": 2.04, "asymmetry": 0, "Vzz_axis": "along c"}, "Au2": {"isomer_shift_mm_per_s": null, "quadrupole_splitting_mm_per_s": -0.2, "Vzz_1e21_V_per_m2": -1.85, "asymmetry": 0, "Vzz_axis": "along c"}}}, "structure": {"cell": {"a": 3.234, "c": 16.38}, "sites": [["Mg", "1a", 0, 0, 0], ["Mg", "2g", 0, 0, 0.2035], ["Mg", "2g", 0, 0, 0.4062], ["Pd", "1d", 0.5, 0.5, 0.5], ["Au", "2h", 0.5, 0.5, 0.1018], ["Au", "2h", 0.5, 0.5, 0.3056]], "relaxed_in": "r²SCAN", "starting_structure": "a calculated one from the Alexandria database"}, "ground_state": {"method": "r²SCAN", "program": "dft", "energy_above_hull_meV_per_atom": 1, "magnetic_order": "none"}, "notes_on_the_results": {"notes": ["The parameters are for atoms at rest. Velocities are for the γ ray of 77.3 keV. The splitting has the sign of eQVzz, for the ground level's tabulated quadrupole moment Q of +547 mb (Stone, IAEA, INDC(NDS)-0833, 2021). A site's number counts its element's sites in the structure's order.", "At Au1 the isomer shift comes out as +4.34 mm/s.", "At Au2 the isomer shift comes out as +4.30 mm/s.", "At Au2, a coarser mesh of k-points changes the quadrupole splitting by 0.02 mm/s.", "By Löwdin's projections in the DFT code, Au1's d orbitals hold 9.83 electrons, and dxy + dx²−y² − (dxz + dyz)/2 − dz² is 0.00, with z along the axis of Vzz; Au2's d orbitals hold 9.83 electrons, and dxy + dx²−y² − (dxz + dyz)/2 − dz² is 0.00, with z along the axis of Vzz. These counts move charge from anions to cations, so they compare only between sites with like neighbours, and to about 0.03 electron. A positive imbalance makes Vzz more positive, but uneven p orbitals, which aren't counted, often outweigh it.", "The isomer shift is against a source in Pt, from the density at the nucleus by a straight line that is fitted to the measured shifts of 12 sites. It misses those by nearly a fifth of their range, so the shift isn't given as a value."]}, "run_times": {"this_property": ["r²SCAN single point with electric field gradients (10 atoms, 2,352 k-points): 63 s on 4 vCPUs (Intel Xeon).", "r²SCAN single point with electric field gradients on a coarser k-mesh as a check (10 atoms, 1,176 k-points): 35 s on 4 vCPUs (Intel Xeon).", "r²SCAN single point (10 atoms, 484 k-points): 23 s on 4 vCPUs (AMD EPYC).", "Together these used 8.1 vCPU-minutes."]}}